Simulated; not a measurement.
{"formula": "MnAu5Zn4", "space_group": "P4/mmm", "property": "plasma frequency and Fermi velocity", "method": {"name": "r²SCAN", "program": "The DFT code and BoltzTraP2 26.3.1", "known_error": "In our tests on 28 metals, its plasma frequencies missed the measured ones by 13% in the median and were mostly too high, most of all in the magnets Fe and FeSn, at 1.7 and 2.6 times the measured."}, "notes": ["BoltzTraP2 interpolated the bands from 330 irreducible k-points. The sums over the Fermi surface are at 300 K, without spin–orbit coupling. The plasma frequency is Drude's, unscreened. All electrons are taken to have one mean free path λ, which isn't calculated. Correlations that make electrons heavier are left out.", "These are the figures of the magnetic order that is given, and can change much with that order.", "The remaining notes are on the crystal's structure and ground state.", "r²SCAN can give a metal moments that are too large, or that the real one lacks, and can choose the wrong order."], "caution": "The crystal's structure or ground state is in some doubt; see the notes after the results.", "values": {"plasma_frequency_eV": 7.61, "rms_fermi_velocity_1e5_m_per_s": 11.3, "resistivity_times_mean_free_path_1e-16_ohm_m2": 10.1, "lowest_plasma_frequency_eV": 6.92, "highest_plasma_frequency_eV": 7.93, "resistivity_times_mean_free_path_along_best_axis_1e-16_ohm_m2": 9.1, "resistivity_times_mean_free_path_along_worst_axis_1e-16_ohm_m2": 12.8, "spin_polarisation_of_current_percent": 18}, "structure": {"cell": {"a": 3.152, "c": 15.901}, "sites": [["Mn", "1a", 0, 0, 0], ["Au", "1d", 0.5, 0.5, 0.5], ["Au", "2h", 0.5, 0.5, 0.105], ["Au", "2h", 0.5, 0.5, 0.3023], ["Zn", "2g", 0, 0, 0.2028], ["Zn", "2g", 0, 0, 0.4009]], "relaxed_in": "r²SCAN", "starting_structure": "a calculated one from the Alexandria database"}, "ground_state": {"method": "r²SCAN", "program": "dft", "energy_above_hull_meV_per_atom": 11, "magnetic_order": "ferromagnetic", "kind_of_order_is_decided_in_this_method": false}, "notes_on_the_results": {"notes": ["The plasma frequency is 7.93 eV in the ab plane and 6.92 along c, with a root mean square of 7.61.", "The resistivity times λ is 9.10 × 10⁻¹⁶ Ω m² in the ab plane and 12.8 along c, with a harmonic mean of 10.1.", "The mean plasma frequency is 5.84 eV for the majority spin and 4.88 eV for the minority spin, which add in squares. In these sums the two spins have 0.12 and 0.16 states per eV and atom, with root-mean-square velocities of 13.1 and 9.61 × 10⁵ m/s. With one relaxation time, the current's spin polarisation is 18%, in favour of the majority spin.", "The remaining notes are on the crystal's structure and ground state.", "The magnetic order is undecided, since the lowest states are too close to rank with confidence."]}, "run_times": {"this_property": ["r²SCAN single point with band energies, 5 runs (10 atoms, 576 k-points, spin-polarised): from 18 s (bands at 63 k-points) to 44 s (bands at 320 k-points) on 16 vCPUs (AMD EPYC), summing to 2.4 min.", "BoltzTraP2, band interpolation and Boltzmann transport, 3 runs (10 atoms): from 30 s (12 bands, 63 irreducible k-points) to 34 s (15 bands, 144 irreducible k-points) on 4 vCPUs (AMD EPYC), summing to 96 s.", "Together these used 45 vCPU-minutes."]}}